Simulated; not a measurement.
{"formula": "C12H8O4Pb", "space_group": "C2/c", "property": "orbital make-up of the electronic states", "method": {"name": "r²SCAN+rVV10, with Löwdin's projections of the states", "program": "our DFT code", "known_error": "In our tests on 61 crystals, our DFT code and VASP agreed within 0.05 eV on a centre and 1 point on a share nine times in ten, but another choice of orbitals often changes a share by 10 to 60% of itself, and typically moves a centre by 0.1 eV, or by 0.3 for an early metal's d and 0.7 for a metal's p."}, "notes": ["Our DFT code projects the states on free atoms' orbitals, made orthogonal by Löwdin's method, and our own script averages over energy, so counts and shares are approximate.", "A shell's centre is the mean energy of the middle 80% of its filled states, over all its element's atoms, and its marks are the means around their 10% and 90% points. Its count includes its share of the bonds, so a formally empty shell has one too.", "What a shell has below the lowest energy that is counted, as in the 2s bands of N, O and F, is left out, so its count can be short.", "Energies are from the valence-band top, and states are counted down to −12 eV, or −17 for Pb 6s. A shell may have gaps between its marks, so its centre is a mean and needn't be a level. Weight in a distant band can pull a mark far out, and the centre too.", "The shares of the highest filled and the lowest empty state are means over any states that are degenerate with them. Those within 0.3 eV can differ, since a flatter band nearby can outweigh that state.", "The rest of the states lies in shells that aren't named, such as most elements' outer s, or in no orbital, as between the atoms.", "These states are calculated without spin–orbit coupling, which would split Pb 6p.", "The remaining notes are on the crystal's structure and ground state.", "The gap in r²SCAN+rVV10 is typically 20 to 30% too narrow, by our tests."], "structure": {"cell": {"a": 24.713, "b": 5.39, "c": 7.761, "beta": 96.48}, "sites": [["Pb", "4e", 0, 0.1592, 0.25], ["H", "8f", 0.0949, 0.4368, 0.5232], ["H", "8f", 0.1569, 0.1161, 0.5511], ["H", "8f", 0.1719, 0.2715, 0.8157], ["H", "8f", 0.2359, 0.1456, 0.1485], ["C", "8f", 0.0728, 0.2252, 0.8729], ["C", "8f", 0.11, 0.4265, 0.9375], ["C", "8f", 0.1612, 0.4261, 0.8947], ["C", "8f", 0.1975, 0.1758, 0.529], ["C", "8f", 0.205, 0.4026, 0.4465], ["C", "8f", 0.2419, 0.0284, 0.5831], ["O", "8f", 0.0263, 0.2088, 0.9299], ["O", "8f", 0.0863, 0.0722, 0.7619]], "relaxed_in": "r²SCAN+rVV10", "starting_structure": "a measured one from the Crystallography Open Database"}, "values": {"filled_shells": {"Pb 6s": {"electrons_per_atom": 1.9, "centre_eV": -5.37, "lower_mark_eV": -8.3, "upper_mark_eV": -0.7}, "Pb 6p": {"electrons_per_atom": 0.9, "centre_eV": -2.89, "lower_mark_eV": -7.2, "upper_mark_eV": -0.7}, "H 1s": {"electrons_per_atom": 0.7, "centre_eV": -5.64, "lower_mark_eV": -9.6, "upper_mark_eV": -3.0}, "C 2p": {"electrons_per_atom": 2.7, "centre_eV": -4.77, "lower_mark_eV": -9.3, "upper_mark_eV": -1.0}, "O 2p": {"electrons_per_atom": 4.7, "centre_eV": -3.23, "lower_mark_eV": -7.0, "upper_mark_eV": -0.8}}, "shares_within_0.3_eV_of_the_valence_band_top_percent": {"C 2p": 82, "O 2p": 15, "Pb 6s": 2, "Pb 6p": 1, "the rest": 1}, "shares_within_0.3_eV_of_the_conduction_band_bottom_percent": {"C 2p": 81, "O 2p": 11, "Pb 6p": 3, "the rest": 3}, "shares_of_the_highest_filled_state_percent": {"C 2p": 77, "O 2p": 18, "Pb 6s": 3, "the rest": 1}, "shares_of_the_lowest_empty_state_percent": {"C 2p": 79, "O 2p": 11, "Pb 6p": 6, "H 1s": 1, "the rest": 4}}, "ground_state": {"method": "r²SCAN+rVV10", "program": "our DFT code", "energy_above_hull_meV_per_atom": 183, "magnetic_order": "none"}, "run_times": {"this_property": ["Our DFT code, r²SCAN+rVV10 single point with density of states (50 atoms, 100 k-points, 968-point k-mesh for the density of states): 2.4 min on 16 vCPUs (AMD EPYC)."]}}